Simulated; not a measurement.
{"step": "Mo((CH3)3CN)2Cl2* + SiH3* → Mo((CH3)3CN)2Cl* + SiH3Cl*", "face": "Mo(110)", "about": "Part of a network of reactions for the thermal atomic layer deposition of Mo on itself. The slab was cut from the crystal at rev-vdW-DF2's lattice (a = 3.149 Å), and is 6.7 Å thick, with its lowest 50% of atoms held. In rev-vdW-DF2's tests of this slab with Cl, CO and an adatom, a finer k-mesh than the energies' moved an energy of adsorption by up to 0.03 eV (1.5%), a wider cell (where the site was the same) by 0.02 eV (0.8%), and more held layers by 0.02 eV (0.9%), where the percentages are of those energies' mean size. ", "method": "Plane-wave PAW DFT in our DFT code. rev-vdW-DF2 made the structures and vibrations, from starts that learned potentials proposed, and r²SCAN+rVV10, optB88-vdW and RPBE are single points on those structures. optB88-vdW is close kin to rev-vdW-DF2, so their agreement shows little, and RPBE has no dispersion, so it binds large fragments too weakly. A star marks what is adsorbed. Each fragment is alone in its cell on a clean face, where a film that grows is crowded and rough. Energies are electronic, with no zero-point energy unless they say so. The slab is Mo100, with its lowest 50 atoms held, in a cell of 1.75 nm² by 25 Å, with a dipole correction. Its k-mesh is 2×2 shifted for structures and 3×3 for energies, which are extrapolated from a Gaussian smearing of 0.2 eV. Each energy had a search for lower electronic states. rev-vdW-DF2's also tested for a magnet, and the other methods have spin only where it found one. Wavenumbers are with the slab held still, so by the reduced mass the stretch of a bond to one of its atoms is too low, by up to about half where that atom is much the lighter. Reactants and products are each at their lowest found, and apart, from runs that aren't among those timed here. For a metal complex that any cycle doses, a whole silane, H2, O2, O3 and N2O, that is only among the forms in which it lands from the gas. Atoms count as bonded within 1.22 times the sum of their covalent radii plus 0.1 Å, and hollows of different stacking aren't told apart.", "search": "The learned potential PET-MAD began 36 scans and 80 guesses with the bonds half made, and refined the lowest, which it also tried at 24 other places. Another learned potential climbed from 32 copies of the lowest tops. A second search began from a low pose of Mo((CH3)3CN)2Cl2* that DFT had relaxed. DFT tried 1 of the lowest paths, and a lower one may exist. Moves between sites and conformers are taken to be faster than the step. One calculator jumped between all these structures, which is the likely cause of any warning on its trajectory's energy.", "known_errors": ["Against 15 barriers of small molecules on Ru, Rh, Ir and NiAl, derived from measurements (three are those of functionals that match molecular beams, one of them RPBE), the mean absolute error was 0.41 eV (46% of the mean size) in rev-vdW-DF2, 0.50 (55%) in r²SCAN+rVV10, 0.35 (39%) in optB88-vdW and 0.16 (18%) in RPBE. On average rev-vdW-DF2 put the 7 from the gas 0.56 eV (77%) too low, the 5 splittings on the surface 0.29 eV (31%) too low and the 3 recombinations 0.28 eV (22%) too high. In rev-vdW-DF2, 29 differences between them of over 0.2 eV (0.87 on average) were 58% off, and 86% had the right sign. So rev-vdW-DF2 missed our pass mark (0.2 eV and 25%, with differences under 50% off and 85% right in sign). RPBE met it. Trends between faces are barely tested. No measured case had a halogen, a precursor or a large ligand, or was on Mo or a silicide.", "In all 26 whole reactions that were checked against tabulated enthalpies (of metal halides, carbonyls and RuO₄), all four methods put the way from the gaseous precursor to the film too far uphill, by a mean 1.6 to 1.9 eV a molecule (47% to 57% of the mean size). Their spread doesn't show this error, and how it's shared among the steps is unknown.", "A random 162 steps were searched again on PET-MAD alone, about three times as hard and from another seed. In rev-vdW-DF2 its top was over 0.1 eV lower (about 14% of a typical barrier) in 24, and that much higher in 11. Only 10 of the lower ones were converged saddles that lead to the products, and those were at most 0.5 eV lower.", "As a test of the program alone, VASP made r²SCAN+rVV10 single points on the same structures for 1099 steps of smaller fragments without spin. Its barriers differed from our DFT code's by a mean 0.004 eV (0.6% of their mean size), and by at most 0.03."], "outcome": "On the lowest proposed path DFT couldn't converge this step's saddle, so the barrier is only an estimate, which may be too high or too low. The top is no stationary point: DFT relaxed it with its reacting coordinates held where PET-MAD's path was highest, and with springs on any other bond within the adsorbate that was about to part. ", "reaction_energy_eV": {"rev-vdW-DF2": 0.83, "r²SCAN+rVV10": 0.85, "optB88-vdW": 0.91, "RPBE": 0.62, "range": "0.29 eV, 36% of their mean size (0.08 eV without RPBE)", "signs": "agree"}, "in_rev-vdW-DF2": {"apart": {"Mo((CH3)3CN)2Cl2*": "Mo to 3 Mo; N to 1 Mo (×2); Cl to 3 Mo (×2)", "SiH3*": "Si to 3 Mo; H to 1 Mo (×2)", "Mo((CH3)3CN)2Cl*": "Mo to 4 Mo; N to 1 Mo; N to 2 Mo; Cl to 2 Mo", "SiH3Cl*": "Si to 3 Mo; H to 1 Mo (×3)"}, "at_the_top": {"bonds_to_the_slab_Å": {"Mo1–Mo(s)": [2.52, 2.53, 2.85, 2.95], "N15–Mo(s)": [2.09, 2.29], "N29–Mo(s)": [2.14, 2.23, 2.46], "Cl30–Mo(s)": [2.55], "Cl31–Mo(s)": [2.63, 2.72], "Si32–Mo(s)": [2.49, 2.49, 2.94, 2.99], "H33–Mo(s)": [1.83], "H34–Mo(s)": [1.82]}, "own_bonds_Å": {"C2–C6": 1.53, "C6–C7": 1.54, "C6–C11": 1.53, "Mo1–N15": 2.06, "C6–N15": 1.5, "C16–C20": 1.54, "C20–C21": 1.53, "C20–C25": 1.53, "Mo1–N29": 2.11, "C20–N29": 1.52, "Mo1–Cl31": 2.53, "Cl30–Si32": 2.46, "Si32–H33": 1.74, "Si32–H34": 1.73, "Si32–H35": 1.49}, "bader_charge_e": -2.56, "bader_charges_e": {"Mo1": 0.88, "C2": -0.08, "C6": 0.33, "C7": -0.01, "C11": 0.02, "N15": -1.19, "C16": -0.03, "C20": 0.31, "C21": -0.05, "C25": -0.01, "N29": -1.2, "Cl30": -0.65, "Cl31": -0.62, "Si32": 1.36}, "work_function_eV": {"clean": 4.84, "with_it": 3.79}, "d_band_centre_of_the_bonded_atoms_when_clean_eV": -0.2, "largest_move_of_a_slab_atom_Å": 0.22, "structure_Å": "Mo1 0.00 0.00 1.95; C2 -4.15 0.96 2.72; H3 -3.95 1.95 2.25; H4 -4.82 0.32 2.10; H5 -4.72 1.15 3.65; C6 -2.83 0.23 3.01; C7 -1.99 1.14 3.93; H8 -2.51 1.31 4.88; H9 -1.01 0.68 4.19; H10 -1.81 2.11 3.44; C11 -3.15 -1.11 3.70; H12 -2.23 -1.60 4.04; H13 -3.67 -1.79 3.00; H14 -3.80 -0.94 4.57; N15 -2.05 0.01 1.74; C16 0.83 -1.73 4.05; H17 1.64 -1.01 3.82; H18 1.10 -2.21 5.00; H19 -0.12 -1.20 4.25; C20 0.67 -2.77 2.94; C21 1.98 -3.55 2.83; H22 1.87 -4.39 2.09; H23 2.83 -2.89 2.58; H24 2.22 -4.06 3.78; C25 -0.47 -3.74 3.27; H26 -0.48 -4.59 2.56; H27 -0.32 -4.16 4.28; H28 -1.45 -3.26 3.22; N29 0.40 -2.04 1.63; Cl30 4.38 -1.00 2.63; Cl31 2.04 1.43 2.33; Si32 6.23 -2.48 1.96; H33 5.10 -3.79 1.88; H34 7.06 -0.96 1.82; H35 6.59 -2.70 3.39; Mo(s) -1.13 -1.37 0.16; Mo(s) -1.90 1.31 0.11; Mo(s) 1.67 -1.32 0.06; Mo(s) 0.82 1.40 0.00; Mo(s) -0.12 -3.83 0.04; Mo(s) 4.35 -1.22 0.08; Mo(s) 3.53 1.32 0.05; Mo(s) 5.35 -3.84 0.07; Mo(s) 8.07 -3.84 0.04; Mo(s) 7.19 -1.24 0.03"}}, "notes": ["Whatever has over nine atoms other than H is in a wider cell than the rest. Each energy is taken against its own cell's clean slab.", "In rev-vdW-DF2, r²SCAN+rVV10 the top lies below the reactants or the products, so the barrier is only the rise to the higher of those."], "run_times": ["a search for a fragment's poses with the learned potential PET-MAD (131 atoms): 2,173 s on 16 vCPUs (AMD EPYC).", "a search for a step's saddles with the learned potential PET-MAD, 2 runs (135 atoms): 4,347 to 6,812 s each on 16 vCPUs (Intel Xeon).", "rev-vdW-DF2 search for a saddle and its ends in our DFT code, with the learned potential PET-MAD choosing the steps, 2 runs (135 atoms): 633 to 1,424 s each on 16 vCPUs (AMD EPYC, Intel Xeon).", "rev-vdW-DF2 relaxation of a slab in our DFT code (100 atoms): 112 s on 16 vCPUs (AMD EPYC).", "rev-vdW-DF2 single point on a slab in our DFT code, with a search for lower electronic states, 2 runs (100 atoms): 64 to 610 s each on 16 vCPUs (AMD EPYC).", "r²SCAN+rVV10 single point on a slab in our DFT code, with a search for lower electronic states, 2 runs (100 to 135 atoms): 253 to 323 s each on 16 vCPUs (AMD EPYC).", "optB88-vdW single point on a slab in our DFT code, with a search for lower electronic states, 2 runs (100 to 135 atoms): 78 to 117 s each on 16 vCPUs (AMD EPYC).", "RPBE single point on a slab in our DFT code, with a search for lower electronic states, 2 runs (100 to 135 atoms): 63 to 115 s each on 16 vCPUs (AMD EPYC).", "searches for saddles and their ends with a learned potential, and not DFT (135 atoms): 19 s on one shared H100.", "a run of our DFT code that needed more memory, 2 runs (135 atoms): 355 to 2,073 s each on 16 vCPUs (AMD EPYC).", "rev-vdW-DF2 search for a saddle and its ends in our DFT code, with the learned potential PET-MAD choosing the steps (135 atoms): 14,791 s on 32 vCPUs (AMD EPYC).", "rev-vdW-DF2 relaxation of a held top in our DFT code, with the learned potential PET-MAD choosing the steps (135 atoms): 703 s on 16 vCPUs (AMD EPYC).", "rev-vdW-DF2 single point on a slab in our DFT code, with a search for lower electronic states (135 atoms): 327 s on 32 vCPUs (AMD EPYC).", "rev-vdW-DF2 force constants of an adsorbate by finite differences in our DFT code, 6 runs (135 atoms): 914 to 1,549 s each on 16 vCPUs (AMD EPYC)."]}